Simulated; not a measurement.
{"formula": "Dy2O3", "space_group": "Ia-3", "property": "a dopant's or impurity's charge states, levels and formation energy", "of": {"defect": "Cl on O's site"}, "series": ["Guests on O's site in Dy2O3 (Ia-3)", "Cl on O's site in different crystals"], "results": {"r²SCAN": {"method": {"name": "r²SCAN supercell at one k-point, searched from several starting structures in PBEsol, corrected for its size, and set against HSE06's band edges, with the energies of the states that are stable or nearly so from a larger supercell of 160 atoms", "program": "VASP 6.6.1 for the supercells and the alignment of the band edges, and our DFT code for the host's permittivities, gap in HSE06 and competing phases, with our own scripts for the search, the relaxations and the size correction", "known_error": "As it's run here, 16 levels of single donors were 0.12 eV from measured ones on average, or 39% of their mean depth. It gave no value for 4 more, which may be the harder ones. The tests of the method as it's run here weren't blind: the calculation, and our rules for which values count, were refined after results on those cases had been seen, though nothing was fitted to them. With earlier builds and no larger supercell, a blind test missed our pass mark on 20 donors, whose depths were 0.15 eV from measured ones on average (75% of the mean depth). Formation energies were checked only for 8 interstitial 3d metals in Si, and were 0.43 eV (16%) from measured ones on average, and mostly too low.", "formation_energies": "They are VASP's, all lowered by 0.27 eV, which is our DFT code's difference from it on single points at a charge of +1, each with its own elements. That is because VASP's PAW files here are lighter. For these runs in our DFT code, VASP's structures were stretched evenly by 0.67% in length, to its own lattice for this crystal."}, "values": {"host_band_gap_in_HSE06_eV": 5.45, "stable_charges": [1, 0], "further_charges_may_be_stable": true, "transition_levels": [{"charges": "+1/0", "above_valence_band_eV": null, "below_conduction_band_eV": null}], "formation_energy_with_fermi_level_at_valence_band_top_eV": {"+1": -2.82, "0": null, "-1": 7.45}, "formation_energy_with_fermi_level_in_mid_gap_eV": -0.09, "growth_for_these_energies": {"favours_the_defect": "most", "chemical_potentials_from_elements_at_0_K_eV": {"Cl": -3.86, "O": -6.32}, "in_equilibrium_with": ["elemental Dy", "solid DyOCl from the Materials Project"]}, "unpaired_electrons": {"+1": 0, "0": 1}}, "bader_charges": {"method": "Bader's partition of r²SCAN's density in our DFT code, on VASP's structures and spins, in units of e. They are usually much smaller than formal charges. For these runs in our DFT code, VASP's structures were stretched evenly by 0.67% in length, to its own lattice for this crystal.", "by_the_cell's_charge": {"+1": {"guest": -0.76, "atom_that_it_replaces": -1.44, "nearest_neighbours": [{"element": "Dy", "count": 4, "mean_charge": 2.13, "in_the_perfect_crystal": 2.16}, {"element": "O", "count": 2, "mean_charge": -1.43, "in_the_perfect_crystal": -1.44}]}}}, "second_code": {"method": "Our DFT code repeated the stable states in r²SCAN as single points on VASP's structures and spins, with its own PAW files and its own energies of the elements. It then searched each for a lower electronic state, with the spin free and the atoms held. The structures, the band edges, any change in a larger supercell and any hydrogen-like estimate are taken from the first calculation, so those aren't checked. For these runs in our DFT code, VASP's structures were stretched evenly by 0.67% in length, to its own lattice for this crystal. For a localised carrier only the closed shell at its structure was repeated, since its energy is taken from that.", "formation_energy_from_the_elements_in_mid_gap": {"dft_eV": 2.37, "difference_as_percent": -10.3}, "search_by_charge": {"+1": "It found no state more than 0.05 eV lower."}}}, "HSE06": {"method": {"name": "HSE06 supercell at one k-point, with the atoms relaxed from where r²SCAN left them after a search in PBEsol, and corrected for its size, with r²SCAN's changes of energy in a larger supercell of 160 atoms", "program": "Our DFT code, after the semilocal runs in VASP 6.6.1, with our own scripts for the search, the relaxations and the size correction", "known_error": "As it's run here, 19 levels of single donors were 0.10 eV from measured ones on average, or 32% of their mean depth. It gave no value for 1 more, which may be the harder ones. The tests of the method as it's run here weren't blind: the calculation, and our rules for which values count, were refined after results on those cases had been seen, though nothing was fitted to them. With an earlier build of VASP, no larger supercell and the atoms held, a blind test missed our pass mark on 20 donors, whose depths were 0.13 eV from measured ones on average (59% of the mean depth)."}, "values": {"host_band_gap_eV": 5.46, "stable_charges": [1, 0, -1], "further_charges_may_be_stable": true, "transition_levels": [{"charges": "+1/0", "above_valence_band_eV": 4.76, "below_conduction_band_eV": 0.7}, {"charges": "0/-1", "above_valence_band_eV": 5.45, "below_conduction_band_eV": 0.01}], "capture_of_a_carrier": {"charge_before": 0, "captures": "hole", "zero_phonon_line_eV": 4.76, "relaxation_energy_eV": 1.09, "mean_phonon_energy_meV": 48, "huang_rhys_factor": 22.8, "classical_barrier_to_nonradiative_capture_eV": 3.07, "emission_peak_if_radiative_eV": 3.67, "emission_width_at_300_K_eV": 0.63}}}, "DD-RSH-CAM": {"method": {"name": "DD-RSH-CAM supercell at one k-point, with the atoms relaxed from where r²SCAN left them after a search in PBEsol, and corrected for its size, with r²SCAN's changes of energy in a larger supercell of 160 atoms", "program": "Our DFT code, after the semilocal runs in VASP 6.6.1, with our own scripts for the search, the relaxations and the size correction", "known_error": "As it's run here, 20 levels of single donors were 0.15 eV from measured ones on average, or 50% of their mean depth, and mostly too deep. The tests of the method as it's run here weren't blind: the calculation, and our rules for which values count, were refined after results on those cases had been seen, though nothing was fitted to them. With an earlier build of VASP, no larger supercell and the atoms held, a blind test missed our pass mark on 17 donors, whose depths were 0.19 eV from measured ones on average (79% of the mean depth)."}, "values": {"host_band_gap_eV": 6.73, "stable_charges": [1, 0, -1], "further_charges_may_be_stable": true, "transition_levels": [{"charges": "+1/0", "above_valence_band_eV": 5.7, "below_conduction_band_eV": 1.03}, {"charges": "0/-1", "above_valence_band_eV": 6.44, "below_conduction_band_eV": 0.29}], "capture_of_a_carrier": {"charge_before": 0, "captures": "hole", "zero_phonon_line_eV": 5.7, "relaxation_energy_eV": 1.13, "mean_phonon_energy_meV": 50, "huang_rhys_factor": 22.8, "classical_barrier_to_nonradiative_capture_eV": 4.58, "emission_peak_if_radiative_eV": 4.56, "emission_width_at_300_K_eV": 0.65}}}}, "formation_energy_from_the_elements_in_mid_gap": {"about": "The guest comes from its element at 0 K, and any atom that it replaces returns to its own, so no compound limits their chemical potentials. The Fermi level is in the middle of HSE06's gap, and each method has its own lowest charge there. The elements have r²SCAN's structures and magnetic orders in each method, but for weak moments and moves worth under 0.05 eV, and any change that r²SCAN found in a larger supercell is added in each. Unless it's noted otherwise, the r²SCAN and rev-vdW-DF2 values are VASP's, shifted by our DFT code's difference from it on single points in r²SCAN. The HSE06 value comes from the same code and supercells as its levels, with no dispersion forces. The rev-vdW-DF2 value comes from single points in VASP on r²SCAN's structures and spins, at each charge within 0.5 eV of the lowest in r²SCAN. HSE06's and rev-vdW-DF2's formation energies haven't been checked against measurements. The shift of VASP's values is 0.27 eV downwards.", "r²SCAN": {"program": "VASP, shifted towards our DFT code", "charge": 1, "energy_eV": 2.37}, "HSE06": {"no_value": "It isn't settled in this method."}, "rev-vdW-DF2": {"program": "VASP, shifted towards our DFT code", "charge": 1, "energy_eV": 2.42}, "agreement": {"on_the_sign": "they agree", "spread_eV": 0.05, "spread_as_percent_of_the_mean_size": 2}}, "explaining_quantities": {"about": "These are for the first supercell, and the charges that came out stable, except those whose energy is only an estimate. Each functional relaxes from the last one's structure, and stops once it's predicted to gain under 8 meV more (16 in r²SCAN, after its first step), so distances may be a few hundredths of an Å off its own minimum, or still the last one's. One k-point can split bonds that should be equal, by as much as 6% for a soft centre in a narrow gap, and so a splitting of that size doesn't show a real distortion. A guest's move off its site may be false too. Orbitals are Kohn–Sham ones at the supercell's one k-point, which misses the band edges, and count from that functional's own valence-band top with no correction for the cell's charge, so they aren't transition levels. The nearest atoms needn't all be bonded.", "host_band_edges_on_r²SCAN's_structure_with_the_mean_potentials_aligned": {"r²SCAN": {"valence_band_top_eV": 0.0, "conduction_band_bottom_eV": 4.52}, "HSE06": {"valence_band_top_eV": -0.75, "conduction_band_bottom_eV": 4.7}}, "host_static_permittivity_in_r²SCAN_principal_values": [12.7, 12.7, 12.7], "r²SCAN": {"moments_and_shares": "within VASP's atomic spheres", "nearest_atoms_of_the_replaced_atom_Å": {"Dy": [2.25, 2.26, 2.28, 2.34]}, "by_charge": {"+1": {"no_atom_moved_in_this_functional": true, "nearest_atoms_Å": {"Dy": [2.51, 2.58, 2.6, 2.77], "O": [2.85, 2.91, 3.06, 3.1]}, "guest_off_its_site_Å": 0.35, "largest_move_of_a_host_atom_Å": 0.35, "the_cell's_moment_μB": 0, "highest_filled_orbital": {"eV": -0.07, "percent_on_the_guest": 0}, "lowest_empty_orbital": {"eV": 4.8, "percent_on_the_guest": 0}}, "0": {"is_settled": false, "nearest_atoms_Å": {"Dy": [2.6, 2.62, 2.77], "O": [2.87, 2.89, 3.06, 3.13, 3.13]}, "guest_off_its_site_Å": 0.34, "largest_move_of_a_host_atom_Å": 0.45, "percent_of_the_trapped_carrier_on_the_guest": 0}}}, "HSE06": {"moments_and_shares": "Hirshfeld's and Voronoi's, in our DFT code", "nearest_atoms_of_the_replaced_atom_Å": {"Dy": [2.25, 2.26, 2.28, 2.34]}, "by_charge": {"+1": {"nearest_atoms_Å": {"Dy": [2.58, 2.59, 2.77], "O": [2.85, 2.89, 3.07, 3.1]}, "guest_off_its_site_Å": 0.35, "largest_move_of_a_host_atom_Å": 0.36, "the_cell's_moment_μB": 0, "highest_filled_orbital": {"eV": -0.07, "percent_on_the_guest": 1}, "lowest_empty_orbital": {"eV": 5.76, "percent_on_the_guest": 1}}, "0": {"nearest_atoms_Å": {"Dy": [2.62, 2.63, 2.77], "O": [2.86, 2.9, 3.07, 3.08, 3.13]}, "guest_off_its_site_Å": 0.37, "largest_move_of_a_host_atom_Å": 0.47, "the_cell's_moment_μB": 1, "moment_on_the_guest_μB": 0.01, "highest_filled_orbital": {"eV": 3.99, "percent_on_the_guest": 1}, "lowest_empty_orbital": {"eV": 5.74, "percent_on_the_guest": 1}}, "-1": {"nearest_atoms_Å": {"Dy": [2.62, 2.67, 2.75], "O": [2.87, 2.91, 3.06, 3.08, 3.1]}, "guest_off_its_site_Å": 0.36, "largest_move_of_a_host_atom_Å": 0.5, "the_cell's_moment_μB": 0, "highest_filled_orbital": {"eV": 4.59, "percent_on_the_guest": 1}, "lowest_empty_orbital": {"eV": 5.83, "percent_on_the_guest": 1}}}}, "DD-RSH-CAM": {"moments_and_shares": "Hirshfeld's and Voronoi's, in our DFT code", "nearest_atoms_of_the_replaced_atom_Å": {"Dy": [2.25, 2.26, 2.28, 2.34]}, "by_charge": {"+1": {"nearest_atoms_Å": {"Dy": [2.58, 2.6, 2.78], "O": [2.85, 2.89, 3.07, 3.1]}, "guest_off_its_site_Å": 0.36, "largest_move_of_a_host_atom_Å": 0.37, "the_cell's_moment_μB": 0, "highest_filled_orbital": {"eV": -0.07, "percent_on_the_guest": 1}, "lowest_empty_orbital": {"eV": 7.08, "percent_on_the_guest": 1}}, "0": {"nearest_atoms_Å": {"Dy": [2.62, 2.63, 2.77], "O": [2.86, 2.89, 3.07, 3.08, 3.13]}, "guest_off_its_site_Å": 0.38, "largest_move_of_a_host_atom_Å": 0.46, "the_cell's_moment_μB": 1, "moment_on_the_guest_μB": 0.01, "highest_filled_orbital": {"eV": 4.49, "percent_on_the_guest": 1}, "lowest_empty_orbital": {"eV": 7.06, "percent_on_the_guest": 1}}, "-1": {"nearest_atoms_Å": {"Dy": [2.62, 2.67, 2.76], "O": [2.87, 2.9, 3.06, 3.08, 3.1]}, "guest_off_its_site_Å": 0.37, "largest_move_of_a_host_atom_Å": 0.5, "the_cell's_moment_μB": 0, "highest_filled_orbital": {"eV": 5.16, "percent_on_the_guest": 1}, "lowest_empty_orbital": {"eV": 7.14, "percent_on_the_guest": 1}}}}}, "structure": {"host": {"relaxed_in": "r²SCAN", "relaxed_by": "VASP 6.6.1", "cell": {"a": 10.599}, "sites": [["Dy", "8a", 0, 0, 0], ["Dy", "24d", 0.2823, 0, 0.25], ["O", "48e", 0.0986, 0.1412, 0.6295]], "starting_structure": "a calculated one from the Materials Project"}, "defect_in_r²SCAN": {"supercell_vectors_Å": [[0.0, 0.0, -10.599], [0.0, 10.599, 0.0], [10.599, 0.0, 0.0]], "the_16_nearest_atoms_from_the_guest_by_charge_Å": {"+1": [["Dy", -1.0, 1.07, 2.03], ["Dy", 2.03, 0.65, -1.44], ["Dy", -0.87, -1.97, -1.45], ["Dy", 1.51, -1.79, 1.47], ["O", -1.93, 2.09, 0.25], ["O", 0.57, -0.71, -2.76], ["O", 0.62, -0.35, 2.98], ["O", 3.02, -0.67, 0.2], ["O", 0.66, -3.09, -0.18], ["O", 0.67, 2.19, -2.3], ["O", -2.33, -0.44, -2.29], ["O", -2.27, -0.68, 2.62], ["O", -2.21, -2.78, 0.2], ["O", 2.98, 2.2, -0.21], ["O", 0.5, 2.58, 2.64], ["Dy", -0.84, 0.88, -3.53]], "0, not settled": [["Dy", -0.95, 1.14, 2.05], ["Dy", 2.07, 0.7, -1.42], ["Dy", -0.73, -2.01, -1.52], ["Dy", 1.56, -1.74, 1.48], ["O", -1.9, 2.13, 0.27], ["O", 0.63, -0.6, -2.76], ["O", 0.66, -0.28, 2.98], ["O", 0.72, -3.04, -0.11], ["O", 3.06, -0.61, 0.22], ["O", 0.71, 2.22, -2.28], ["O", -2.29, -0.39, -2.3], ["O", -2.23, -0.6, 2.62], ["O", -2.15, -2.76, 0.21], ["Dy", -0.81, 0.93, -3.52], ["O", 3.01, 2.25, -0.19], ["O", 0.55, 2.65, 2.65]]}}}, "notes": {"on all the methods": ["Charges from +1 to −1 were calculated, in a supercell of 80 atoms whose images lie 10.6 Å apart. There, at one mean-value k-point, away from Γ, VASP relaxed 42 defect structures with PBEsol, and then, with r²SCAN, the best at each charge that the defect held. A relaxation stops, often at its first step in the second functional, once it is predicted to gain under 4 meV more in the first or 8 meV in the second (16 after its first step), and that gain is counted. One that runs out of steps may have up to 50 meV left. The size correction (after Kumagai and Oba) uses a static permittivity of 12.7. Of the structures in PBEsol, 28 began from random distortions, at charges of +1, 0 and −1. Where PBEsol left other forms near the best there, the lowest few were relaxed in r²SCAN too. That stage found no clearly lower state that is counted.", "Only the nearest neighbours are listed, so longer bonds may be left out.", "Every value leaves out spin–orbit coupling, which in r²SCAN narrows the host's gap by 0.02 eV (0%).", "The host was relaxed with its symmetry kept. On a coarser k-mesh that both codes took, VASP's gap with the supercell's PAW files differs from our DFT code's in HSE06 by +0.041 eV (+0.7%), and in DD-RSH-CAM by +0.044 eV (+0.7%). The conduction-band bottom is set by our DFT code's gap, so depths below it from VASP's cells would change by as much against VASP's own.", "DD-RSH-CAM's share of exact exchange comes from the electronic permittivity in r²SCAN, and wasn't made self-consistent. Fitted to the screening in the random-phase approximation on r²SCAN's bands, its inverse range is 1.41 Å⁻¹.", "The search can still miss a lower structure. In 91 settled defects of a random sample, twelve further random starting structures at each charge that they held lowered the least energy at some Fermi level by over 0.1 eV in 11, in r²SCAN's first supercell. The median of those falls was 0.4 eV (17% of the gap), and the largest 1.9 eV. Counting unstable charges too, 27 of 424 states fell by over 0.1 eV. This record's values include no such further random structures.", "Our DFT code ran the hybrids, and any G₀W₀, on VASP's lattice, where its own r²SCAN has this crystal under a pressure of 3.3 GPa. ", "To scale any error here, 0.1 eV is 1.8% of this crystal's gap in HSE06. The tests and other runs of ours that the methods' notes cite mostly used earlier builds of the programs."], "on r²SCAN": ["Aligned by the mean electrostatic potential, HSE06's valence-band top lies 0.75 eV below r²SCAN's, and its conduction-band bottom 0.18 eV above r²SCAN's, whose gap is 4.52 eV with the supercell's settings. The 4f electrons of Dy are held in the core, so any band edge, level or trapping that they would bring is left out. Unless it is said below, a deep level stays put while those edges move, so its depth changes by that edge's shift.", "With r²SCAN, VASP also relaxed the states that are stable or nearly so in a larger supercell, of 160 atoms whose images lie 15.0 Å apart, and corrected them likewise. That changed their energies by −0.03 eV at +1, +0.02 eV at 0, −0.04 eV at 0 with the electron trapped and +0.07 eV at −1. The results include those changes, while the structures and the relaxation that follows a capture are the first cell's. Any other charge takes the change of the nearest one that was repeated without a trapped carrier. Counting from the valence-band top, the first cell alone gave (+1/0) at 4.67 eV. Not all of that is settled.", "It isn't known whether the defect can turn negative.", "At a charge of +1, it has 4 Dy at 2.51 to 2.77 Å and 2 O at 2.85 to 2.91 Å, where O had 4 Dy at 2.25 to 2.34 Å and 1 O at 2.92 Å, and lies 0.3 Å off the site. At a charge of 0 the defect has the localised electron. It is shared by two Dy, which close from 3.71 to 3.50 Å and hold 31% and 17% of its orbital.", "The competing phases have Dy only as trivalent, so a real phase with another valence could raise the defect's least cost.", "The following capture's numbers are only for information, and aren't settled, since the energy of one of its two charges isn't. At a charge of 0 the defect can capture a hole from the valence-band top, which frees 4.65 eV. The atoms then move, by 3.7 amu^½ Å in mass-weighted distance, and give 1.23 eV to phonons, so the emission peaks at 3.42 eV. Of that relaxation, 0.29 eV is the correction for the cell's size, mostly for the ions' polarisation beyond it. The motion and its forces are only those within the cell. By the forces that set off that motion, the phonons' mean energy is 48 meV, and so the Huang–Rhys factor is 26. That makes the band 0.57 eV wide at half its height in the cold, and 0.67 eV at 300 K. The two states' parabolas cross 2.4 eV up, which is the classical barrier to capture without light. Any error in HSE06's gap passes into these energies.", "At a charge of 0 the electron is loosely trapped. In our tests such ones came out up to 1.1 eV deeper than in HSE06, so that charge's energy and levels aren't settled.", "These numbers aren't settled, and are only for information. With the Fermi level at the valence-band top, the formation energy came out at 1.83 eV at a charge of 0. A localised carrier's energy is from an orbital of the distorted cell without it, and moves with its band edge from r²SCAN to HSE06. Counted from the valence-band top, the runs put the level (+1/0) at 4.65 eV.", "Cl₂ and O₂ are taken as no richer than at 1000 K and 1 bar, and all else is at 0 K. With the Fermi level less than 2.82 eV above the valence-band top its energy is below zero, so it would form until it had pushed the Fermi level back.", "HSE06 often makes so wide a gap too narrow, by a few tenths of an eV or, in the widest, by over 2 eV, so levels may lie further from one edge or both than is given, and one just inside the true gap may be missed. The edges' error also passes into the formation energies of charged states, and of those with a shallow or localised carrier.", "The chemical potentials rest on energies at 0 K in r²SCAN, by our DFT code, of the elements, the host and any competing phases, each relaxed within its symmetry and searched for lower magnetic states in small cells. Those phases were picked from lists of known and predicted crystals by earlier calculations and learned potentials' estimates, so one may have been missed. Unmeasured cells that seem to be only the host with a little of the guest weren't counted.", "The potentials depend on a compound of which our lists have no measured structure. If it isn't really so stable, the defect would usually cost less.", "In our DFT code's runs too the 4f electrons of Dy were held in the core, which can put a potential that is counted from the metal some tenths of an eV off."], "on HSE06": ["Our DFT code then relaxed the perfect cell and four of the defect's structures in HSE06, on the same lattice. The perfect cell's atoms hardly moved. The valence-band top and the gap of 5.46 eV are HSE06's by our DFT code for the crystal's own cell, whose atoms were relaxed likewise, but on a k-mesh and with its symmetry kept. That widened the gap by 0.01 eV. The 4f electrons of Dy are held in the core, so any band edge, level or trapping that they would bring is left out.", "At each structure's end our DFT code searched for a lower electronic state, with the net spin free. The atoms were held in that search, so it can miss a state that is lower only once they have moved. For the states that count it found none more than 0.03 eV lower.", "With r²SCAN, VASP also relaxed the states that are stable or nearly so in a larger supercell, of 160 atoms whose images lie 15.0 Å apart, and corrected them likewise. That changed their energies by −0.03 eV at +1, −0.04 eV at 0 and +0.07 eV at −1. HSE06 wasn't run in that cell, and its energies at those charges are given the same changes. Any other charge takes the change of the nearest one that was repeated without a trapped carrier. Where its own electron is spread and not trapped, that state takes the change of the one without it.", "As the Fermi level rises through the gap, the defect's charge goes from +1 to 0, then −1. (+1/0) lies 4.76 eV above the valence-band top and 0.70 eV below the conduction-band bottom. (0/−1) lies 5.45 eV above the valence-band top and 0.01 eV below the conduction-band bottom.", "Counting from the valence-band top, the study from r²SCAN's energies, in HSE06's gap of 5.45 eV on r²SCAN's structure, has (+1/0) at 4.65 eV. That study's energy at a charge of 0 isn't plain r²SCAN's, whose self-interaction tends to spread a carrier. The trapped electron's energy is taken from its orbital, as calculated in the same structure without that carrier. Not all of that study's levels are settled.", "The defect's own relaxation in HSE06 gained 0.00 eV at +1, 0.01 eV at 0 and 0.02 eV at −1. With self-interaction taken out, the study in r²SCAN traps an electron 0.81 eV from the conduction-band bottom, at a charge of 0. Methods can differ by half an eV or more on such a carrier, even on one structure.", "At a charge of 0 the defect can capture a hole from the valence-band top, which frees 4.76 eV. The atoms then move, by 3.6 amu^½ Å in mass-weighted distance, and give 1.09 eV to phonons, so the emission peaks at 3.67 eV. Of that relaxation, 0.21 eV is the correction for the cell's size, mostly for the ions' polarisation beyond it. The motion and its forces are only those within the cell. By the forces that set off that motion, the phonons' mean energy is 48 meV, and so the Huang–Rhys factor is 23. That makes the band 0.54 eV wide at half its height in the cold, and 0.63 eV at 300 K. The two states' parabolas cross 3.1 eV up, which is the classical barrier to capture without light. Any error in HSE06's gap passes into these energies. Stiff modes rule the phonons' mean energy, so the Huang–Rhys factor is a lower bound. This hybrid's light, as it's calculated here, wasn't checked against measurement.", "No starting structure put a second electron into the first one's distortion, so a state with two may lie lower than any here, which would deepen its level or add one.", "The level (0/−1) lies so near the conduction-band bottom that the charge −1 may not be stable. HSE06 often makes so wide a gap too narrow, by a few tenths of an eV or, in the widest, by over 2 eV, so levels may lie further from one edge or both than is given, and one just inside the true gap may be missed."], "on DD-RSH-CAM": ["Our DFT code then relaxed the perfect cell and four of the defect's structures in DD-RSH-CAM, on the same lattice. The perfect cell's atoms hardly moved. The valence-band top and the gap of 6.73 eV are DD-RSH-CAM's by our DFT code for the crystal's own cell, whose atoms were relaxed likewise, but on a k-mesh and with its symmetry kept. That narrowed the gap by 0.01 eV. The 4f electrons of Dy are held in the core, so any band edge, level or trapping that they would bring is left out. DD-RSH-CAM's share of exact exchange falls from 100% at short range to 25% at long range, which is the inverse of the crystal's electronic permittivity, and is half way between at 0.3 Å.", "At each structure's end our DFT code searched for a lower electronic state, with the net spin free. The atoms were held in that search, so it can miss a state that is lower only once they have moved. For the states that count it found none more than 0.03 eV lower.", "With r²SCAN, VASP also relaxed the states that are stable or nearly so in a larger supercell, of 160 atoms whose images lie 15.0 Å apart, and corrected them likewise. That changed their energies by −0.03 eV at +1, −0.04 eV at 0 and +0.07 eV at −1. DD-RSH-CAM wasn't run in that cell, and its energies at those charges are given the same changes. Any other charge takes the change of the nearest one that was repeated without a trapped carrier. Where its own electron is spread and not trapped, that state takes the change of the one without it.", "As the Fermi level rises through the gap, the defect's charge goes from +1 to 0, then −1. (+1/0) lies 5.70 eV above the valence-band top and 1.03 eV below the conduction-band bottom. (0/−1) lies 6.44 eV above the valence-band top and 0.29 eV below the conduction-band bottom.", "Counting from the valence-band top, the study from r²SCAN's energies, in HSE06's gap of 5.5 eV, has (+1/0) at 4.65 eV. That puts (+1/0) 0.81 eV below HSE06's conduction-band bottom. That study's energy at a charge of 0 isn't plain r²SCAN's, whose self-interaction tends to spread a carrier. The trapped electron's energy is taken from its orbital, as calculated in the same structure without that carrier. Not all of that study's levels are settled.", "The defect's own relaxation in DD-RSH-CAM gained 0.00 eV at +1, 0.01 eV at 0 and 0.01 eV at −1. With self-interaction taken out, the study in r²SCAN traps an electron 0.81 eV from the conduction-band bottom, at a charge of 0. Methods can differ by half an eV or more on such a carrier, even on one structure.", "At a charge of 0 the defect can capture a hole from the valence-band top, which frees 5.70 eV. The atoms then move, by 3.5 amu^½ Å in mass-weighted distance, and give 1.13 eV to phonons, so the emission peaks at 4.56 eV. Of that relaxation, 0.21 eV is the correction for the cell's size, mostly for the ions' polarisation beyond it. The motion and its forces are only those within the cell. By the forces that set off that motion, the phonons' mean energy is 50 meV, and so the Huang–Rhys factor is 23. That makes the band 0.56 eV wide at half its height in the cold, and 0.65 eV at 300 K. The two states' parabolas cross 4.6 eV up, which is the classical barrier to capture without light. Any error in DD-RSH-CAM's gap passes into these energies. Stiff modes rule the phonons' mean energy, so the Huang–Rhys factor is a lower bound. This hybrid's light, as it's calculated here, wasn't checked against measurement.", "No starting structure put a second electron into the first one's distortion, so a state with two may lie lower than any here, which would deepen its level or add one.", "In our tests on oxides of Zn, Cd or main-group metals, DD-RSH-CAM's gap was usually wider than the measured one, in nine of them by 0.7 eV on average. So this gap may be too wide, and levels may lie nearer one edge or both than is given."]}, "run_times": ["HSE06 single point, with a search for lower states, in our DFT code, 2 runs (80 atoms): 390 to 439 s each on 8 vCPUs (AMD EPYC, Intel Xeon).", "HSE06 relaxation, with a search for lower states, in our DFT code, 5 runs (80 atoms): 262 to 2,088 s each on 8 vCPUs (AMD EPYC, Intel Xeon).", "HSE06 band edges of the host in our DFT code (40 atoms): 62 s on 16 vCPUs (AMD EPYC).", "HSE06 relaxation of the host's own cell in our DFT code (40 atoms): 125 s on 8 vCPUs (AMD EPYC).", "HSE06 band edges of the host in our DFT code (40 atoms): 200 s on 8 vCPUs (Intel Xeon).", "DD-RSH-CAM single point, with a search for lower states, in our DFT code, 2 runs (80 atoms): 464 to 574 s each on 8 vCPUs (AMD EPYC, Intel Xeon).", "DD-RSH-CAM relaxation, with a search for lower states, in our DFT code, 5 runs (80 atoms): 232 to 4,369 s each on 8 vCPUs (AMD EPYC, Intel Xeon).", "DD-RSH-CAM band edges of the host in our DFT code (40 atoms): 78 s on 16 vCPUs (AMD EPYC).", "DD-RSH-CAM relaxation of the host's own cell in our DFT code (40 atoms): 244 s on 8 vCPUs (AMD EPYC).", "DD-RSH-CAM band edges of the host in our DFT code (40 atoms): 572 s on 8 vCPUs (Intel Xeon).", "HSE06 single point of a reference in our DFT code, 2 runs (2 atoms): 6 to 10 s each on 8 vCPUs (AMD EPYC).", "r²SCAN single point, with a search for lower states, in our DFT code, 3 runs (80 atoms): 59 to 108 s each on 8 vCPUs (AMD EPYC, Intel Xeon).", "r²SCAN single point of a reference in our DFT code, 2 runs (2 atoms): 4 to 9 s each on 8 vCPUs (AMD EPYC)."]}